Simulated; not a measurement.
{"formula": "SbTe", "space_group": "P-3m1", "property": "core-level shift in X-ray photoemission", "of": {"line": "Te 3d", "reference": "NiTe₂, in space group 164"}, "method": {"name": "r²SCAN without spin–orbit coupling, with a core electron lifted to the Fermi level on one atom in a supercell of 108 atoms, and the valence electrons relaxed (ΔSCF). Our own script subtracts the reference crystal's result", "program": "VASP 6.6.1", "known_error": "In our tests on 43 lines of metals it missed the measured shifts by 0.3 eV on average, and Pd's and Pt's in intermetallics were about 0.6 too high."}, "notes": ["The sites of Te are numbered as the structure lists them, and a value without a site is the mean over its atoms.", "A positive shift is a higher binding energy than the reference's. The initial-state part is from the level's depth in the ground state, and the screening part is positive where the hole is screened less well than in the reference. Satellites, vibrations and surfaces are left out.", "The level's depth is from the crystal's own cell, and the screening part from two runs of the supercell with the same settings, with the hole and without. There the hole's atom is a species of its own, and the others may have softer PAW files.", "The reference was calculated at its measured structure."], "caution": "The crystal's structure or ground state is in some doubt; see the notes after the results.", "values": {"binding_energy_from_the_fermi_level_eV": 572.89, "binding_energy_shift_eV": 0.27, "initial_state_part_eV": -0.02, "screening_part_eV": 0.29, "binding_energy_from_the_fermi_level_by_site_eV": {"Te1": 572.97, "Te2": 572.88, "Te3": 572.82}, "binding_energy_shift_by_site_eV": {"Te1": 0.35, "Te2": 0.26, "Te3": 0.2}, "initial_state_part_by_site_eV": {"Te1": 0.09, "Te2": 0.02, "Te3": -0.16}, "screening_part_by_site_eV": {"Te1": 0.26, "Te2": 0.24, "Te3": 0.36}, "counted_from": "the Fermi level", "reference_counted_from": "the Fermi level"}, "structure": {"cell": {"a": 4.296, "c": 24.321}, "sites": [["Sb", "2c", 0, 0, 0.1301], ["Sb", "2d", "1/3", "2/3", 0.2919], ["Sb", "2d", "1/3", "2/3", 0.5315], ["Te", "2c", 0, 0, 0.3619], ["Te", "2d", "1/3", "2/3", 0.0607], ["Te", "2d", "1/3", "2/3", 0.7888]], "relaxed_in": "r²SCAN+rVV10", "starting_structure": "a calculated one from the Materials Project"}, "ground_state": {"method": "r²SCAN+rVV10", "program": "our DFT code", "energy_above_hull_meV_per_atom": 2, "magnetic_order": "none"}, "notes_on_the_results": {"notes": ["The remaining notes are on the crystal's structure and ground state.", "Learned potentials relaxed some other structures of this formula and put them higher, and DFT didn't calculate them, so one may still be lower.", "The ground state's bands, in r²SCAN+rVV10, touch or overlap only slightly, and that functional can close a real gap."]}, "run_times": {"this_property": ["VASP, r²SCAN ground state with its core levels, 2 runs: 87 s (3 atoms, 3,757 k-points) and 3.1 min (12 atoms, 288 k-points) on 16 vCPUs.", "VASP, r²SCAN ΔSCF core-level binding energy from a ground state and a core-hole run, 4 runs: from 10 min (54 atoms, 25 k-points) to 25 min (108 atoms, 9 k-points) on 16 vCPUs (Intel Xeon), summing to 80 min.", "Together these used 23 vCPU-hours.", "Its runs, timed or not, include those on its reference."]}}